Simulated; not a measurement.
{"formula": "Ca2AgZnN", "space_group": "P2_1/m", "property": "optical response and colour of a metal", "method": {"name": "r²SCAN", "program": "dft", "known_error": "In our tests on 21 metals, its reflectance near 633 nm missed the measured one by 4 percentage points in the median, but by 19 to 28 in copper, TiN and AuAl₂, and in an earlier test by 38 in VN."}, "notes": ["The spectrum is that of independent particles, without local fields or spin–orbit coupling. The free electrons' damping isn't calculated, but taken as 0.1 eV. The transitions between bands are smeared by 0.1 eV, and their lifetimes, which would smooth peaks and dips, are left out.", "A reflectance is a flat surface's at normal incidence, and the colour is that of its mirror reflection in daylight. They and ε are means over polarisations. The film is free-standing and has that mean ε, and the sunlight is AM1.5G. The sphere is far smaller than the wavelength, and a value for a range is a mean over photon energy.", "r²SCAN puts the filled d bands of Ag too high, so any transitions from them begin too low, in a true metal by some tenths of an eV.", "The lowest plasmon is taken as the first energy at which ε₁ rises through zero with an ε₂ under 2, or under 5 if that zero is sharp. The strongest peak of energy loss can lie far higher. Over 8 eV ε₁ often grazes zero, so the plasmon can be many eV wide, and another zero could have counted. Its energy hasn't been tested against measurement."], "structure": {"cell": {"a": 7.668, "b": 3.566, "c": 7.973, "beta": 115.05}, "sites": [["Ca", "2e", 0.1299, 0.25, 0.3781], ["Ca", "2e", 0.1906, 0.25, 0.0025], ["Ag", "2e", 0.6544, 0.25, 0.2744], ["Zn", "2e", 0.5672, 0.25, 0.637], ["N", "2e", 0.8464, 0.25, 0.809]], "relaxed_in": "r²SCAN", "starting_structure": "a calculated one from the Alexandria database"}, "values": {"unscreened_plasma_energy_of_free_electrons_eV": 3.33, "least_unscreened_plasma_energy_over_polarisations_eV": 1.79, "polarisation_of_plasmon_and_onset": "in the direction in which the crystal conducts best", "lowest_plasmon_eV": 9.5, "interband_onset_eV": null, "reflectance_percent": {"450 nm": 41, "550 nm": 46, "633 nm": 49, "650 nm": 49}, "permittivity_at_633_nm": {"ε1": 0.7, "ε2": 8.5}, "interband_ε2": {"0.5 eV": 39, "0.75 eV": 21, "1 eV": 10, "1.25 eV": 11, "1.5 eV": 10, "2 eV": 8.2, "3 eV": 6.0, "5 eV": 4.7}, "colour_CIELAB": {"L*": 74, "a*": -2, "b*": 7, "C*": 7}, "sunlight_absorbed_by_an_opaque_piece_percent": 50, "daylight_through_a_10_nm_film_percent": 44, "width_of_hyperbolic_range_eV": 0.38, "absorption_of_a_small_sphere_in_water_um2_per_um3": {"400 to 700 nm": 31, "700 to 1350 nm": 6.8}, "mean_interband_ε2_from_800_to_2500_nm": 17}, "ground_state": {"method": "r²SCAN", "program": "dft", "energy_above_hull_meV_per_atom": 50, "magnetic_order": "none"}, "notes_on_the_results": {"notes": ["The free electrons' plasma energy is 3.33 eV (5.1 along b, 2.1 at 4° from a and 1.8 nearly perpendicular to the ab plane). The plasmon is given for light polarised in the direction in which the crystal conducts best. That polarisation's ε₁ first rises through zero at 3.11 eV, but with an ε₂ of 3.5 that is too damped to count as a plasmon. With such a loss a zero counts only if its width is under a fifth of its energy, and this one's width is 2.04 eV. The lowest zero that is sharp, or has little loss, is the plasmon at 9.50 eV.", "Up to 8 eV, the mean ε₂ of the transitions between bands has local peaks of 40 at 0.5 eV and 10 at 2.4 eV. For light polarised in the direction in which the crystal conducts best, the ε₂ of the transitions between bands is already over 1 at 0.3 eV, the lowest energy that is looked at, so no onset is given. A clear window, in which it stays under 1 just above the plasmon, is looked for only where the plasmon lies under 5 eV.", "At 633 nm, by axis, ε is −5.6 + 4.4i along b, −1.6 + 16i at 15° from c and 9.2 + 5.3i at 40° from a. Depending on the polarisation, the reflectance runs from 30 to 65%, a contrast of 35 points.", "The absorption of a small sphere of it in water has no strong, clear peak between 0.5 and 5 eV, but rises to 72 μm² per μm³ by 5 eV. The sphere's plasmon needs ε₁ near −3.5 and a small ε₂.", "From 1.70 eV to 2.08 eV the crystal is hyperbolic: ε₁ is negative for one polarisation and positive for another, and in both larger in size than ε₂. The loss matters least at 1.79 eV, where ε is −7.3 + 5.0i along b and 8.1 + 5.5i at 45° from a. Its lower end is set by the positive ε₁, and just beyond it ε is 8.2 + 8.4i at 53° from c. Its upper end is set by the negative ε₁, and just beyond it ε is −4.2 + 4.2i along b. The next widest such range is from 0.91 to 1.14 eV."]}, "run_times": {"this_property": ["r²SCAN single point with independent-particle optics (10 atoms, 300 k-points, 150-point k-mesh for the optics, 136 bands, k·p interpolation between the k-points): 93 s on 4 vCPUs (Intel Xeon)."]}}